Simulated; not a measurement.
{"formula": "Zn2Ga4Sn", "space_group": "C2/m", "property": "Mössbauer parameters", "of": {"nucleus": "119Sn"}, "method": {"name": "r²SCAN", "program": "dft", "known_error": "In our tests its isomer shifts missed 27 measured ones by 0.12 mm/s on average, and its splittings were typically a quarter off, and too large for tin(II)."}, "notes": ["The parameters are for atoms at rest. Velocities are for the γ ray of 23.87 keV. The splitting has the sign of eQVzz, for the excited level's tabulated quadrupole moment Q of −132 mb (Stone, IAEA, INDC(NDS)-0833, 2021).", "The isomer shift is against CaSnO₃ or SnO₂, from the density at the nucleus by a straight line that is fitted to the measured shifts of 27 sites. How well it ranks similar crystals hasn't been tested.", "Spin–orbit coupling is left out, which can move the gradients at and beside Sn. In our tests it moved some heavy elements' by next to nothing, and Bi's in Bi₂Se₃ by over half.", "Where the asymmetry is near 1, the signs and Vzz's axis say little.", "The remaining notes are on the crystal's structure and ground state.", "r²SCAN puts grey tin, the reference for Sn, about 0.1 eV per atom too far below white tin, the metal (against the real difference in Mehl et al., arXiv:2010.07168). So a metal's formation energy can be about 0.1 eV too high for each Sn atom, as our fit to measured intermetallics also finds, with a wide scatter. That changes its energy above the hull only where elemental Sn is a competing phase."], "values": {"sites": {"Sn": {"isomer_shift_mm_per_s": 3.05, "quadrupole_splitting_mm_per_s": 0.34, "Vzz_1e21_V_per_m2": -3.67, "asymmetry": 0.9, "Vzz_axis": "at 40° to its shortest bond (to Ga)"}}}, "structure": {"cell": {"a": 9.313, "b": 6.604, "c": 4.932, "beta": 121.64}, "sites": [["Zn", "4i", 0.4898, 0, 0.2406], ["Ga", "8j", 0.2032, 0.197, 0.7014], ["Sn", "2a", 0, 0, 0]], "relaxed_in": "r²SCAN", "starting_structure": "a calculated one from the Alexandria database"}, "ground_state": {"method": "r²SCAN", "program": "dft", "energy_above_hull_meV_per_atom": 129, "magnetic_order": "none"}, "notes_on_the_results": {"notes": ["At Sn, a coarser mesh of k-points changes the quadrupole splitting by 0.02 mm/s.", "By Löwdin's projections, Sn's valence shell holds 1.58 s and 2.05 p electrons, of which the p orbital along the axis of Vzz holds 0.68 electrons, and the two across it 0.68 each on average. These counts move charge from anions to cations, so they compare only between sites with like neighbours, and to about 0.03 electron. In our tests an imbalance of under 0.2 electron followed the gradient poorly. In a few test crystals an s electron was worth about +3.6 mm/s of shift, and a p electron −0.4."]}, "run_times": {"this_property": ["r²SCAN single point with electric field gradients, 2 runs (7 atoms): 15 s (1,573 k-points) and 30 s (3,213 k-points) on 16 vCPUs (AMD EPYC).", "r²SCAN single point (7 atoms, 720 k-points): 10 s on 16 vCPUs (AMD EPYC).", "Together these used 15 vCPU-minutes."]}}